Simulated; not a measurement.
{"formula": "Nb6Mo5Zn", "space_group": "Immm", "property": "plasma frequency and Fermi velocity", "method": {"name": "r²SCAN", "program": "The DFT code and BoltzTraP2 26.3.1", "known_error": "In our tests on 28 metals, its plasma frequencies missed the measured ones by 13% in the median and were mostly too high, most of all in the magnets Fe and FeSn, at 1.7 and 2.6 times the measured."}, "notes": ["BoltzTraP2 interpolated the bands from 1178 irreducible k-points. The sums over the Fermi surface are at 300 K, without spin–orbit coupling. The plasma frequency is Drude's, unscreened. All electrons are taken to have one mean free path λ, which isn't calculated. Correlations that make electrons heavier are left out."], "values": {"plasma_frequency_eV": 4.63, "rms_fermi_velocity_1e5_m_per_s": 4.78, "resistivity_times_mean_free_path_1e-16_ohm_m2": 11.8, "lowest_plasma_frequency_eV": 4.2, "highest_plasma_frequency_eV": 4.99, "resistivity_times_mean_free_path_along_best_axis_1e-16_ohm_m2": 9.99, "resistivity_times_mean_free_path_along_worst_axis_1e-16_ohm_m2": 13.8}, "structure": {"cell": {"a": 4.523, "b": 6.455, "c": 13.661}, "sites": [["Nb", "4g", 0, 0.2424, 0], ["Nb", "8l", 0, 0.2523, 0.332], ["Mo", "2b", 0, 0.5, 0.5], ["Mo", "4i", 0, 0, 0.1679], ["Mo", "4j", 0.5, 0, 0.3388], ["Zn", "2c", 0.5, 0.5, 0]], "relaxed_in": "r²SCAN", "starting_structure": "a calculated one from the Alexandria database"}, "ground_state": {"method": "r²SCAN", "program": "dft", "energy_above_hull_meV_per_atom": 43, "magnetic_order": "none"}, "notes_on_the_results": {"notes": ["The plasma frequency is 4.99 eV along b, 4.65 along c and 4.20 along a, with a root mean square of 4.63. On their own k-mesh, these sums have 0.60 states per eV and atom at the Fermi level.", "The resistivity times λ is 9.99 × 10⁻¹⁶ Ω m² along b, 12.3 along c and 13.8 along a, with a harmonic mean of 11.8."]}, "run_times": {"this_property": ["r²SCAN single point with band energies, 7 runs (12 atoms, 240 k-points): from 14 s (bands at 77 k-points) to 37 s (bands at 1,178 k-points) on 16 vCPUs (AMD EPYC), summing to 3.0 min.", "BoltzTraP2, band interpolation and Boltzmann transport, 4 runs (12 atoms): from 3 s (9 bands, 77 irreducible k-points) to 11 s (10 bands, 1,178 irreducible k-points) on 4 vCPUs (Intel Xeon), summing to 25 s.", "Together these used 50 vCPU-minutes."]}}